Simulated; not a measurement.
{"formula": "RbNa2PSe4", "space_group": "P-42_1c", "property": "effective masses", "method": {"name": "r²SCAN+rVV10 without spin–orbit coupling or phonons, as the bare bands' conductivity masses, averaged over each edge's carriers at 300 K", "program": "The DFT code and BoltzTraP2 26.3.1", "known_error": "In our tests against HSE06 with spin–orbit coupling, r²SCAN's mean masses were 8% off for the electrons of 12 semiconductors and 13% off for the holes of nine, which were mostly too light."}, "notes": ["A carrier's mass is the harmonic mean over directions.", "The distance to the next band is the least at one k-point, among the states within 0.1 eV of the edge.", "The remaining notes are on the crystal's structure and ground state.", "The gap in r²SCAN+rVV10 is typically 20 to 30% too narrow, by our tests."], "values": {"electron_mass_mₑ": 0.65, "electron_masses_by_direction_mₑ": {"in the ab plane": 0.74, "along c": 0.53}, "electron_density_of_states_mass_mₑ": 0.64, "effective_density_of_conduction_states_at_300_K_per_cm3": 1.3e+19, "conduction_bottom_at": "Γ", "distance_to_the_next_conduction_band_eV": 0.88, "hole_mass_mₑ": 2.0, "hole_masses_by_direction_mₑ": {"in the ab plane": 2.1, "along c": 1.8}, "hole_density_of_states_mass_mₑ": 2.0, "effective_density_of_valence_states_at_300_K_per_cm3": 7e+19, "valence_top_at": "Γ", "distance_to_the_next_valence_band_eV": 0.1}, "structure": {"cell": {"a": 7.196, "c": 8.264}, "sites": [["Rb", "2a", 0, 0, 0], ["Na", "4d", 0, 0.5, 0.1121], ["P", "2b", 0, 0, 0.5], ["Se", "8e", 0.1518, 0.208, 0.3527]], "relaxed_in": "r²SCAN+rVV10", "starting_structure": "a calculated one, made by putting other elements into a structure from the Materials Project or the Crystallography Open Database and relaxing it with the learned potential PET-OMat"}, "ground_state": {"method": "r²SCAN+rVV10", "program": "dft", "energy_above_hull_meV_per_atom": 0, "magnetic_order": "none"}, "run_times": {"this_property": ["r²SCAN+rVV10 single point with band energies, 5 runs (16 atoms, 36 k-points): from 6 s (bands at 24 k-points) to 62 s (bands at 320 k-points) on 16 vCPUs, summing to 2.6 min.", "BoltzTraP2, band interpolation and Boltzmann transport (16 atoms, 5 bands, 308 irreducible k-points): 3 s on 4 vCPUs (AMD EPYC).", "Together these used 41 vCPU-minutes."]}}